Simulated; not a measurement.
{"series": "Au adatoms on metals' fcc (100) faces", "what_changes": "the substrate's metal", "about": "These values are gathered from the members' own records, and the series may have further members that aren't given here. A pair of members is compared in the methods that have both. The methods disagree on it if two put it in opposite orders, each by more than any stated margin, and it's otherwise too close to tell if one is within that margin. Signs are counted likewise. A percentage is null where the mean size is within the margin. Agreement between methods doesn't show that they're right.", "quantities": [{"quantity": "barrier for exchange with a surface atom, in eV", "methods_and_checks": ["Plane-wave PAW in the DFT code. Sites and paths were searched on a learned potential that was corrected to each member's first method, and were converged in every semilocal one, while any hybrid's values are single points. In an exchange the adatom takes a surface atom's place, and that atom becomes the adatom. On flat faces, mostly of metals, r²SCAN+rVV10's barriers have a median error of 26% against 87 measurements, which misses our mark of 20%."], "members": [{"member": "Al(100)", "r²SCAN+rVV10": 0.376, "PBEsol": 0.376, "RPBE": 0.42}, {"member": "Cu(100)", "r²SCAN+rVV10": 0.951, "PBEsol": 0.959, "RPBE": 0.836}, {"member": "Pd(100)", "note": "Its own record lists a doubt.", "PBEsol": 0.984, "r²SCAN+rVV10": 0.967, "RPBE": 0.863}, {"member": "Ag(100)", "r²SCAN+rVV10": 0.596, "PBEsol": 0.642, "RPBE": 0.457}, {"member": "Pt(100)", "r²SCAN+rVV10": 0.603, "PBEsol": 0.736, "RPBE": 0.558}, {"member": "Au(100)", "r²SCAN+rVV10": 0.296, "PBEsol": 0.35, "RPBE": 0.209}], "agreement": {"margin": 0.02, "all methods": {"on_each_member's_sign": {"agree": 6, "disagree": 0}, "on_each_pair's_order": {"agree": 13, "disagree": 0, "too_close_to_tell": 2}}, "PBEsol against r²SCAN+rVV10": {"on_each_member's_sign": {"agree": 6, "disagree": 0}, "on_each_pair's_order": {"agree": 13, "disagree": 0, "too_close_to_tell": 2}, "mean_difference": 0.043, "mean_absolute_difference_as_percent_of_the_mean_size": 6.8, "mean_absolute_difference_in_changes_between_members_as_percent_of_their_mean_size": 16.4}, "RPBE against r²SCAN+rVV10": {"on_each_member's_sign": {"agree": 6, "disagree": 0}, "on_each_pair's_order": {"agree": 13, "disagree": 0, "too_close_to_tell": 2}, "mean_difference": -0.0743, "mean_absolute_difference_as_percent_of_the_mean_size": 14.1, "mean_absolute_difference_in_changes_between_members_as_percent_of_their_mean_size": 22.4}}}, {"quantity": "adsorption energy, in eV", "methods_and_checks": ["Plane-wave PAW in the DFT code. Sites and paths were searched on a learned potential that was corrected to each member's first method, and were converged in every semilocal one, while any hybrid's values are single points. An adsorption energy is from the clean slab and the free atom, and is negative where the atom binds. Against 26 measured adsorption energies of metal atoms, nearly all on metals, r²SCAN+rVV10's median error is 26% (0.53 eV; always guessing the measured median gives 15%), and it binds too strongly in 21. That misses our mark of 10%."], "members": [{"member": "Al(100)", "r²SCAN+rVV10": -4.311, "PBEsol": -4.491, "RPBE": -3.371}, {"member": "fcc Co(100)", "RPBE": -2.819, "r²SCAN+rVV10": -3.727}, {"member": "Ni(100)", "RPBE": -2.833, "r²SCAN+rVV10": -4.012}, {"member": "Cu(100)", "r²SCAN+rVV10": -3.777, "PBEsol": -3.65, "RPBE": -2.664}, {"member": "Rh(100)", "note": "Its own record lists a doubt.", "r²SCAN+rVV10": -3.958, "PBEsol": -3.852, "RPBE": -2.812}, {"member": "Pd(100)", "note": "Its own record lists a doubt.", "PBEsol": -3.637, "r²SCAN+rVV10": -3.702, "RPBE": -2.576}, {"member": "Ag(100)", "r²SCAN+rVV10": -3.392, "PBEsol": -3.266, "RPBE": -2.321}, {"member": "Ir(100)", "r²SCAN+rVV10": -4.162, "PBEsol": -4.067, "RPBE": -2.983}, {"member": "Pt(100)", "r²SCAN+rVV10": -4.002, "PBEsol": -3.905, "RPBE": -2.805}, {"member": "Au(100)", "r²SCAN+rVV10": -3.439, "PBEsol": -3.361, "RPBE": -2.295}], "agreement": {"margin": 0.02, "all methods": {"on_each_member's_sign": {"agree": 10, "disagree": 0}, "on_each_pair's_order": {"agree": 37, "disagree": 2, "too_close_to_tell": 6}}, "RPBE against r²SCAN+rVV10": {"on_each_member's_sign": {"agree": 10, "disagree": 0}, "on_each_pair's_order": {"agree": 38, "disagree": 2, "too_close_to_tell": 5}, "mean_difference": 1.1, "mean_absolute_difference_as_percent_of_the_mean_size": 28.6, "mean_absolute_difference_in_changes_between_members_as_percent_of_their_mean_size": 31.0}, "PBEsol against r²SCAN+rVV10": {"on_each_member's_sign": {"agree": 8, "disagree": 0}, "on_each_pair's_order": {"agree": 27, "disagree": 0, "too_close_to_tell": 1}, "mean_difference": 0.0643, "mean_absolute_difference_as_percent_of_the_mean_size": 2.8, "mean_absolute_difference_in_changes_between_members_as_percent_of_their_mean_size": 22.8}}}, {"quantity": "barrier for hopping, in the easiest direction, in eV", "methods_and_checks": ["Plane-wave PAW in the DFT code. Sites and paths were searched on a learned potential that was corrected to each member's first method, and were converged in every semilocal one, while any hybrid's values are single points. A barrier for hopping is the highest saddle on the lowest route that was found from the adatom's lowest site to a copy of it, less that site's energy. On flat faces, mostly of metals, r²SCAN+rVV10's barriers have a median error of 26% against 87 measurements, which misses our mark of 20%."], "members": [{"member": "fcc Co(100)", "RPBE": 0.355, "r²SCAN+rVV10": 0.405}, {"member": "Ni(100)", "RPBE": 0.457, "r²SCAN+rVV10": 0.62}, {"member": "Cu(100)", "r²SCAN+rVV10": 0.602, "PBEsol": 0.615, "RPBE": 0.466}, {"member": "Rh(100)", "note": "Its own record lists a doubt.", "r²SCAN+rVV10": 0.614, "PBEsol": 0.646, "RPBE": 0.467}, {"member": "Pd(100)", "note": "Its own record lists a doubt.", "PBEsol": 0.705, "r²SCAN+rVV10": 0.664, "RPBE": 0.508}, {"member": "Ag(100)", "r²SCAN+rVV10": 0.656, "PBEsol": 0.68, "RPBE": 0.479}, {"member": "Ir(100)", "r²SCAN+rVV10": 0.597, "PBEsol": 0.647, "RPBE": 0.455}, {"member": "Pt(100)", "r²SCAN+rVV10": 0.666, "PBEsol": 0.727, "RPBE": 0.508}, {"member": "Au(100)", "r²SCAN+rVV10": 0.714, "PBEsol": 0.744, "RPBE": 0.525}], "agreement": {"margin": 0.02, "r²SCAN+rVV10 against RPBE": {"on_each_member's_sign": {"agree": 9, "disagree": 0}, "on_each_pair's_order": {"agree": 23, "disagree": 0, "too_close_to_tell": 13}, "mean_difference": 0.146, "mean_absolute_difference_as_percent_of_the_mean_size": 31.2, "mean_absolute_difference_in_changes_between_members_as_percent_of_their_mean_size": 76.7}, "PBEsol against RPBE": {"on_each_member's_sign": {"agree": 7, "disagree": 0}, "on_each_pair's_order": {"agree": 13, "disagree": 0, "too_close_to_tell": 8}, "mean_difference": 0.194, "mean_absolute_difference_as_percent_of_the_mean_size": 39.8, "mean_absolute_difference_in_changes_between_members_as_percent_of_their_mean_size": 89.3}}}]}